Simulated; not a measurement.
{"formula": "Ti4CrTc5", "space_group": "P4/mmm", "property": "Bader charges", "method": {"name": "r²SCAN, with Bader's analysis of the density", "program": "our DFT code", "known_error": "In our tests on over 100 crystals, our DFT code's and VASP's mean charges of an element differed by 0.01 e in the median, and by about 0.3 e at most, in perchlorates, where our DFT code's match a calculation with all the electrons."}, "notes": ["Sites are numbered by element in the order of the structure's list, and are given only where an element's atoms differ by 0.05 e or more.", "A Bader charge is not an oxidation state: in a salt it's usually smaller, and in an alloy it also counts how the atoms share the space.", "Our own script averages the atoms' charges, and gives any maximum of the density on a bond between two like atoms of a non-metal or metalloid to those atoms.", "Electrons between the atoms, as in an electride, count as an atom's unless the density has a maximum there.", "The remaining notes are on the crystal's structure and ground state.", "r²SCAN puts the magnetic metals Cr, Fe and Co too low in energy beside many of their compounds, so one that has been made can seem unstable, most of all where that element is among its competing phases."], "caution": "The crystal's structure or ground state is in some doubt; see the notes after the results.", "values": {"mean_charges_e": {"Ti": 1.29, "Cr": 0.54, "Tc": -1.14}, "charges_of_unlike_sites_e": {"Tc1": -1.29, "Tc2": -0.91, "Tc3": -1.3}, "mean_basin_volumes_Å3": {"Ti": 9.4, "Cr": 10.6, "Tc": 19.1}}, "structure": {"cell": {"a": 3.057, "c": 15.388}, "sites": [["Ti", "2g", 0, 0, 0.198], ["Ti", "2g", 0, 0, 0.3987], ["Cr", "1a", 0, 0, 0], ["Tc", "1d", 0.5, 0.5, 0.5], ["Tc", "2h", 0.5, 0.5, 0.0927], ["Tc", "2h", 0.5, 0.5, 0.2962]], "relaxed_in": "r²SCAN", "starting_structure": "a calculated one from the Open Quantum Materials Database"}, "ground_state": {"method": "r²SCAN", "program": "our DFT code", "energy_above_hull_meV_per_atom": 52, "magnetic_order": "ferrimagnetic", "kind_of_order_is_decided_in_this_method": false}, "notes_on_the_results": {"notes": ["The remaining notes are on the crystal's structure and ground state.", "The magnetic order is undecided, since the lowest states are too close to rank with confidence. DFT often gives a metal weak moments that the real one lacks, so this one's may not be real."]}, "run_times": {"this_property": ["Our DFT code, r²SCAN single point with Bader charges (10 atoms, 676 k-points, spin-polarised): 48 s on 16 vCPUs (Intel Xeon)."]}}